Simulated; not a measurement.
{"formula": "KRu2O6", "space_group": "P-31m", "property": "band gap", "method": {"name": "HSE06, without phonons or spin–orbit coupling", "program": "dft", "known_error": "In our one test on a magnet of a 4d or 5d metal HSE06's gap was about 2 eV wider than the measured one, and in 44 magnetic insulators of 3d metals it missed by 0.7 eV on average."}, "notes": ["Whether the gap is direct is judged in the zone of the magnetic cell, which is twice as large as the crystal's primitive cell and folds its bands.", "The remaining notes are on the crystal's structure and ground state.", "Without a U, r²SCAN can turn an insulating oxide or halide with moments into a metal.", "r²SCAN can give a metal moments that are too large, or that the real one lacks, and can choose the wrong order."], "caution": "Some of these results are doubtful; see the notes after them.", "values": {"band_gap_eV": 0.36, "gap_type": "indirect", "least_direct_gap_eV": 0.57}, "structure": {"cell": {"a": 5.197, "c": 5.807}, "sites": [["K", "1a", 0, 0, 0], ["Ru", "2d", "1/3", "2/3", 0.5], ["O", "6k", 0.3907, 0, 0.3195]], "relaxed_in": "r²SCAN", "starting_structure": "a calculated one from the Alexandria database"}, "ground_state": {"method": "r²SCAN", "program": "dft", "energy_above_hull_meV_per_atom": 36, "band_gap_eV": 0.0, "magnetic_order": "antiferromagnetic"}, "notes_on_the_results": {"notes": ["HSE06 can hold up moments and open a false gap in a compound of a 4d or 5d metal that is really a metal, as many ruthenates and molybdates are.", "The remaining notes are on the crystal's structure and ground state.", "Another structure of this formula, one built by analogy with a form of KOs₂O₆, in space group P-1, lies 9 meV per atom below the crystal.", "In its magnetic order, a distortion strains the crystal by up to 0.9% and shifts atoms by up to 0.06 Å, which is averaged out in the structure that is given.", "The ground state leaves out spin–orbit coupling, which is strong on Ru, and can change or remove the moments, and with them the order and any gap."]}, "run_times": {"this_property": ["HSE06 single point with band energies, 2 runs (18 atoms, 75 k-points, spin-polarised): 2.3 min (bands at 5 k-points) and 3.1 min (bands at 9 k-points) on 16 vCPUs (Intel Xeon).", "HSE06 single point with band energies (18 atoms, 75 k-points, bands at 9 k-points, spin-polarised): 2.1 min on 32 vCPUs (Intel Xeon).", "PBEsol+U single point, 6 runs (18 atoms, 12 k-points, spin-polarised): 8 to 10 s each on 4 vCPUs (Intel Xeon), summing to 53 s.", "PBEsol+U search for the lowest filling of the orbitals (18 atoms, 12 k-points, spin-polarised, light settings): 18 s on 4 vCPUs (Intel Xeon).", "Together these used 2.6 vCPU-hours."]}}